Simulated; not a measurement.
{"formula": "KNa2PtO2", "space_group": "Pnnm", "property": "refractive index and optical absorption", "method": {"name": "r²SCAN by independent particles, moved to HSE06's gap, without excitons, local fields, phonons or spin–orbit coupling", "program": "dft", "known_error": "We have no test on magnets, and in our tests on 54 other crystals with direct gaps over 1.2 eV, it missed the refractive index measured below the gap by 3% on average."}, "notes": ["Spin–orbit coupling, which is left out, may change the gap and this spectrum.", "The onsets share the error of HSE06's gap. In our one test on a magnet of a 4d or 5d metal HSE06's gap was about 2 eV wider than the measured one, and in 44 magnetic insulators of 3d metals it missed by 0.7 eV on average.", "Coordinates of k are in the reciprocal axes of the conventional cell.", "The remaining notes are on the crystal's structure and ground state.", "The magnetic orders were compared without spin–orbit coupling, which is strong on Pt, and can change which is lowest.", "r²SCAN can choose the wrong magnetic order, or give one to a crystal that really has none."], "caution": "Some of these results are doubtful; see the notes after them.", "values": {"refractive_index_at_long_wavelengths": 1.96, "electronic_permittivity": 3.84, "refractive_index_at_589_nm": 2.08, "refractive_index_at_589_nm_by_polarisation": {"along a": 2.01, "along b": 2.27, "along c": 1.93}, "birefringence_at_long_wavelengths": 0.067, "birefringence_at_589_nm": 0.339, "abbe_number": null, "onset_of_direct_absorption_at_1_per_μm_eV": 1.75, "onset_above_band_gap_eV": 0.04, "onset_of_direct_absorption_at_10_per_μm_eV": 3.97, "direct_absorption_at_589_nm_per_μm": 1.5, "efficiency_of_an_ideal_solar_cell_0.5_μm_thick_by_direct_absorption_percent": 14.9}, "structure": {"cell": {"a": 5.411, "b": 9.774, "c": 4.057}, "sites": [["K", "2a", 0, 0, 0], ["Na", "4g", 0.4207, 0.2212, 0], ["Pt", "2c", 0, 0.5, 0], ["O", "4g", 0.2417, 0.6466, 0]], "relaxed_in": "r²SCAN", "starting_structure": "a calculated one from the Alexandria database"}, "ground_state": {"method": "r²SCAN", "program": "dft", "energy_above_hull_meV_per_atom": 49, "magnetic_order": "antiferromagnetic", "kind_of_order_is_decided_in_this_method": false}, "notes_on_the_results": {"notes": ["Every transition is moved up by 1.36 eV, which makes the least direct gap 1.73 eV, as in HSE06. That is also its band gap, to within 0.02 eV.", "The transition across r²SCAN's least direct gap, at the zone-boundary point k = (0.5, 0, 0), is forbidden or nearly so: its Kane energy 2|p|²/m is under 0.01 eV. No transition at that point up to 3.0 eV higher has a mean Kane energy of 1 eV.", "Some polarisation reaches 1 per μm at 1.73 eV, and at 1.93 eV all of them do, a spread of 0.20 eV. By axis, it is first reached at 1.77 eV along a, 1.82 eV along b and 1.73 eV along c.", "Up to 9 eV, the mean ε₂, smoothed by 0.1 eV, has peaks of 0.40 at 2.2 eV, 0.25 at 2.8 eV, 5.7 at 4.4 eV and 4.7 at 6.5 eV.", "Light of 589 nm lies above the direct gap, so the index there is the real part of a complex one, which we haven't tested and which can change fast with the wavelength. The mean index rises by 0.0264 from 656 to 486 nm, for an Abbe number of 40.8, which doesn't count, since the crystal absorbs at or near those wavelengths.", "Sunlight (AM1.5G) offers 22.0 mA/cm² above the band gap of 1.72 eV, of which a film 500 nm thick on a mirror, with no reflection at its front, absorbs 11.6. With only the radiative loss of a perfect absorber with that gap, a film's efficiency would be 14.9%. That is as uncertain as the absorption near the edge.", "The shift exceeds the gap that it corrects, so the strength of the absorption near the edge is uncertain. Where that absorption is strong, the index is uncertain too, even at long wavelengths. In a magnet one shift for all transitions is crude, and those within an ion's own shell, which colour many such crystals, are missing. If p, d or f levels of Pt form a band edge, spin–orbit coupling mixes them, which can brighten a weak or forbidden transition, though not one that parity forbids, and can shrink the spread between polarisations.", "HSE06 can hold up moments and open a false gap in a compound of a 4d or 5d metal that is really a metal, as many ruthenates and molybdates are.", "The remaining notes are on the crystal's structure and ground state.", "The magnetic order is undecided, since the lowest states are too close to rank with confidence.", "The gap depends on the order: in r²SCAN and on the same k-points, another state, with a net moment of 1.0 μB per formula unit, has a gap that is 0.11 eV narrower.", "Without a U, the gap in r²SCAN of a compound with moments on an open d shell can be several times too narrow."]}, "run_times": {"this_property": ["HSE06 single point with band energies (12 atoms, 40 k-points, bands at 7 k-points, spin-polarised): 41 s on 16 vCPUs (Intel Xeon).", "r²SCAN single point with independent-particle optics (12 atoms, 180 k-points, 90-point k-mesh for the optics, 110 bands, k·p interpolation between the k-points, spin-polarised): 63 s on 16 vCPUs (AMD EPYC).", "r²SCAN single point with independent-particle optics (12 atoms, 180 k-points, 1 k-point for the optics, 25 empty bands, spin-polarised): 20 s on 16 vCPUs (Intel Xeon).", "Together these used 33 vCPU-minutes."]}}